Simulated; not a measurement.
{"formula": "Ba3AlO", "space_group": "Pm-3m", "property": "surface energy and work function", "of": {"face": "(1 1 1)", "termination": "half a plane of O, with Ba3Al at 1.57 Å beneath it as cut"}, "method": {"name": "r²SCAN+rVV10 on a slab", "program": "dft", "known_error": "In our r²SCAN tests on four faces of Fe and Ni, work functions were 0.25 to 1.0 eV too low, and Fe's mean surface energy matched measurement; other magnets' are untested."}, "notes": ["The slab was started in the crystal's magnetic order, and no other was tried at the face.", "The surface stress is rough: in our test on one face of a metal, it went from 0.8 to 1.9 N/m with the mesh and the thickness.", "The moments are sizes, for each element's outermost atoms, however deep those lie. Each is within a sphere whose radius is about 0.4 of its atom's shortest bond, so a change in that bond at the face changes the value by that alone.", "The cut leaves half of one plane on each side, and a face that ends in a whole plane can have very different values.", "The cut breaks 11.7 Ba–Al (3.85 Å) and 5.8 Ba–O (2.72 Å) bonds per nm², for the two new faces together.", "The slab is bare and stoichiometric. A learned potential (PET-OMat) chose its cut and starting positions, from which r²SCAN+rVV10 relaxed it, with its middle held. A reconstruction may have been missed, and no other thickness was tried."], "caution": "The crystal's structure or ground state is in some doubt; see the notes after the results.", "structure": {"cell": {"a": 5.442}, "sites": [["Ba", "3c", 0, 0.5, 0.5], ["Al", "1a", 0, 0, 0], ["O", "1b", 0.5, 0.5, 0.5]], "relaxed_in": "r²SCAN+rVV10", "starting_structure": "a calculated one from the Alexandria database", "slab": {"atoms": 40, "thickness_A": 12.6, "surface_cell": {"a": 7.7, "b": 13.33, "gamma": 90.0}}}, "values": {"surface_energy_J_per_m2": 0.72, "work_function_eV": 2.7, "tensile_surface_stress_averaged_over_directions_N_per_m": -0.2, "outer_atoms_move_out_from_slab_middle_A": {"O": -0.59}, "moment_within_spheres_of_topmost_atoms_μB": {"Al": 0.3}, "their_moment_within_spheres_in_the_crystal_μB": {"Al": 0.31}}, "ground_state": {"method": "r²SCAN+rVV10", "program": "dft", "energy_above_hull_meV_per_atom": 17, "magnetic_order": "ferromagnetic"}, "notes_on_the_results": {"notes": ["Another cut of this face gives 0.74 J/m², as the mean of its two sides.", "The remaining notes are on the crystal's structure and ground state.", "DFT often gives a metal weak moments that the real one lacks, so this one's may not be real."]}, "run_times": {"this_property": ["The learned potential PET-OMat, first guess at the structure, which DFT may not use (5 atoms): 11 s on 4 vCPUs (AMD EPYC).", "The learned potential PET-OMat, screening and relaxations of candidate slabs, 3 runs (at most 96 atoms): from 29 s (1 face) to 1.9 min (7 faces) on 16 vCPUs, summing to 3.2 min.", "r²SCAN+rVV10 relaxation in a fixed cell, 5 runs (spin-polarised, cell with vacuum): from 32 s (10 atoms, 49 k-points, 5 steps) to 5.0 min (40 atoms, 15 k-points, 5 steps) on 16 vCPUs, summing to 9.5 min.", "r²SCAN+rVV10 single point, 7 runs (spin-polarised): from 19 s (10 atoms, 100 k-points, cell with vacuum) to 3.5 min (40 atoms, 40 k-points, cell with vacuum) on 16 vCPUs, summing to 12 min.", "r²SCAN+rVV10 single point, 3 runs (5 atoms, spin-polarised): from 40 s (1,200 k-points) to 1.8 min (1,344 k-points) on 4 vCPUs (Intel Xeon), summing to 4.0 min.", "Together these used 6.7 vCPU-hours.", "These runs were for 5 cuts of its faces together."]}}